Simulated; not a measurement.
{"formula": "La4Ag2Au5", "space_group": "P2/m", "property": "Mössbauer parameters", "of": {"nucleus": "197Au"}, "method": {"name": "r²SCAN", "program": "dft", "known_error": "Those of linear gold(I) were 11 to 38% too small, and those of square-planar gold(III) up to 1.9 mm/s off, most of all where the measured one is near zero."}, "notes": ["Spin–orbit coupling is left out, which can move the gradients at and beside Au. In our tests it moved some heavy elements' by next to nothing, and Bi's in Bi₂Se₃ by over half.", "Where the asymmetry is near 1, the signs and Vzz's axis say little.", "The line was fitted to shifts from −1.47 to +2.45 mm/s, so one outside that range may be further off."], "structure": {"cell": {"a": 8.09, "b": 3.896, "c": 8.899, "beta": 92.72}, "sites": [["La", "2m", 0.2167, 0, 0.3564], ["La", "2m", 0.2672, 0, 0.8703], ["Ag", "2n", 0.4229, 0.5, 0.6253], ["Au", "1b", 0, 0.5, 0], ["Au", "2n", 0.086, 0.5, 0.6416], ["Au", "2n", 0.3778, 0.5, 0.1199]], "relaxed_in": "r²SCAN", "starting_structure": "a calculated one from the Alexandria database"}, "values": {"sites": {"Au1": {"isomer_shift_mm_per_s": null, "quadrupole_splitting_mm_per_s": 2.71, "Vzz_1e21_V_per_m2": 22.7, "asymmetry": 0.9, "Vzz_axis": "along b"}, "Au2": {"isomer_shift_mm_per_s": null, "quadrupole_splitting_mm_per_s": 2.69, "Vzz_1e21_V_per_m2": 24.9, "asymmetry": 0.35, "Vzz_axis": "along b"}, "Au3": {"isomer_shift_mm_per_s": null, "quadrupole_splitting_mm_per_s": 2.7, "Vzz_1e21_V_per_m2": 24.2, "asymmetry": 0.56, "Vzz_axis": "along b"}}}, "ground_state": {"method": "r²SCAN", "program": "dft", "energy_above_hull_meV_per_atom": 63, "magnetic_order": "none"}, "notes_on_the_results": {"notes": ["The parameters are for atoms at rest. Velocities are for the γ ray of 77.3 keV. The splitting has the sign of eQVzz, for the ground level's tabulated quadrupole moment Q of +547 mb (Stone, IAEA, INDC(NDS)-0833, 2021). A site's number counts its element's sites in the structure's order.", "At Au1 the isomer shift comes out as +5.05 mm/s.", "At Au2 the isomer shift comes out as +6.45 mm/s.", "At Au3 the isomer shift comes out as +6.62 mm/s.", "By Löwdin's projections in the DFT code, Au1's d orbitals hold 9.66 electrons, and dxy + dx²−y² − (dxz + dyz)/2 − dz² is −0.01, with z along the axis of Vzz; Au2's d orbitals hold 9.61 electrons, and dxy + dx²−y² − (dxz + dyz)/2 − dz² is 0.00, with z along the axis of Vzz; Au3's d orbitals hold 9.62 electrons, and dxy + dx²−y² − (dxz + dyz)/2 − dz² is 0.00, with z along the axis of Vzz. These counts move charge from anions to cations, so they compare only between sites with like neighbours, and to about 0.03 electron. A positive imbalance makes Vzz more positive, but uneven p orbitals, which aren't counted, often outweigh it.", "The isomer shift is against a source in Pt, from the density at the nucleus by a straight line that is fitted to the measured shifts of 12 sites. It misses those by nearly a fifth of their range, so the shift isn't given as a value."]}, "run_times": {"this_property": ["r²SCAN single point with electric field gradients (11 atoms, 640 k-points): 61 s on 16 vCPUs (Intel Xeon).", "r²SCAN single point with electric field gradients on a coarser k-mesh as a check (11 atoms, 330 k-points): 1.9 min on 4 vCPUs (Intel Xeon).", "r²SCAN single point (11 atoms, 330 k-points): 61 s on 16 vCPUs (Intel Xeon).", "Together these used 40 vCPU-minutes."]}}